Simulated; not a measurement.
{"step": "CH3CHCHC* → CH2CHCHC* + H*", "face": "Pt(111)", "about": "Part of a network of reactions for the thermal atomic layer deposition of Pt on itself. The slab was cut from the crystal at rev-vdW-DF2's lattice (a = 3.954 Å), and is 6.8 Å thick, with its lowest 50% of atoms held. In rev-vdW-DF2's tests of this slab with Cl, CO and an adatom, a finer k-mesh than the energies' moved an energy of adsorption by up to 0.02 eV (1.5%), a wider cell (where the site was the same) by 0.03 eV (1.7%), and more held layers by 0.04 eV (2.7%), where the percentages are of those energies' mean size.", "method": "Plane-wave PAW DFT in our DFT code. rev-vdW-DF2 made the structures and vibrations, from starts that learned potentials proposed, and r²SCAN+rVV10, optB88-vdW and RPBE are single points on those structures. optB88-vdW is close kin to rev-vdW-DF2, so their agreement shows little, and RPBE has no dispersion, so it binds large fragments too weakly. A star marks what is adsorbed. Each fragment is alone in its cell on a clean face, where a film that grows is crowded and rough. Energies are electronic, with no zero-point energy unless they say so. The slab is Pt76, with its lowest 38 atoms held, in a cell of 1.29 nm² by 25 Å, with a dipole correction. Its k-mesh is 2×2 shifted for structures and 3×3 shifted for energies, which are extrapolated from a Gaussian smearing of 0.2 eV. Each energy had a search for lower electronic states. rev-vdW-DF2's also tested for a magnet, and the other methods have spin only where it found one. Wavenumbers are with the slab held still, so by the reduced mass the stretch of a bond to one of its atoms is too low, by up to about half where that atom is much the lighter. Reactants and products are each at their lowest found, and apart, from runs that aren't among those timed here. Atoms count as bonded within 1.22 times the sum of their covalent radii plus 0.1 Å, and hollows of different stacking aren't told apart.", "search": "The learned potential PET-MAD began 18 scans and 40 guesses with the bonds half made, and refined the lowest, which it also tried at 24 other places. Another learned potential climbed from 32 copies of the lowest tops. DFT tried 3 of the lowest paths, and a lower one may exist. Moves between sites and conformers are taken to be faster than the step. One calculator jumped between all these structures, which is the likely cause of any warning on its trajectory's energy.", "known_errors": ["Against 15 barriers of small molecules on Ru, Rh, Ir and NiAl, derived from measurements (three are those of functionals that match molecular beams, one of them RPBE), the mean absolute error was 0.41 eV (46% of the mean size) in rev-vdW-DF2, 0.50 (55%) in r²SCAN+rVV10, 0.35 (39%) in optB88-vdW and 0.16 (18%) in RPBE. On average rev-vdW-DF2 put the 7 from the gas 0.56 eV (77%) too low, the 5 splittings on the surface 0.29 eV (31%) too low and the 3 recombinations 0.28 eV (22%) too high. In rev-vdW-DF2, 29 differences between them of over 0.2 eV (0.87 on average) were 58% off, and 86% had the right sign. So rev-vdW-DF2 missed our pass mark (0.2 eV and 25%, with differences under 50% off and 85% right in sign). RPBE met it. Trends between faces are barely tested. No measured case had a halogen, a precursor or a large ligand, or was on Mo or a silicide.", "A random 162 steps were searched again on PET-MAD alone, about three times as hard and from another seed. In rev-vdW-DF2 its top was over 0.1 eV lower (about 14% of a typical barrier) in 24, and that much higher in 11. Only 10 of the lower ones were converged saddles that lead to the products, and those were at most 0.5 eV lower.", "As a test of the program alone, VASP made r²SCAN+rVV10 single points on the same structures for 1099 steps of smaller fragments without spin. Its barriers differed from our DFT code's by a mean 0.004 eV (0.6% of their mean size), and by at most 0.03."], "outcome": "The top is a saddle that was converged on DFT's forces, with a negative curvature along its mode. DFT relaxations from its two sides gave the structures before and after it. Those could stop at 0.05 eV/Å, so either may be a shelf and no true minimum.", "top_above_the_reactants_eV": {"rev-vdW-DF2": 0.76, "r²SCAN+rVV10": 0.83, "optB88-vdW": 0.74, "RPBE": 0.73, "range": "0.10 eV, 13% of their mean size (0.09 eV without RPBE)"}, "reaction_energy_eV": {"rev-vdW-DF2": -0.05, "r²SCAN+rVV10": -0.21, "optB88-vdW": 0.06, "RPBE": 0.19, "range": "0.40 eV, 314% of their mean size (0.27 eV without RPBE)", "signs": "differ"}, "rates": {"about": "By transition-state theory, at kT/h over the highest in free energy of the top and the two sides, with no tunnelling, diffusion or count of equivalent paths. Where two fragments meet, a constant is per site, and is to be multiplied by both coverages. The adsorbate's atoms vibrate harmonically on a rigid slab, with imaginary modes and those under 50 cm⁻¹ raised to that, which understates the entropy of what is loosely bound.", "°C": [200, 300, 400], "forward": {"rev-vdW-DF2_zero_point_change_to_the_top_eV": -0.15, "rev-vdW-DF2_prefactor_over_the_top_at_300_°C_per_s": "1.2e+13", "log10_rate_constant_per_s": {"rev-vdW-DF2": [6.4, 7.7, 8.5], "r²SCAN+rVV10": [5.8, 7.1, 8.0], "optB88-vdW": [6.6, 7.8, 8.7], "RPBE": [6.7, 7.9, 8.7], "range": [0.9, 0.8, 0.7], "range_without_RPBE": [0.8, 0.7, 0.7]}}, "backward": {"rev-vdW-DF2_zero_point_change_to_the_top_eV": -0.01, "rev-vdW-DF2_prefactor_over_the_top_at_300_°C_per_s": "2.5e+13", "log10_rate_constant_per_s": {"rev-vdW-DF2": [4.9, 6.4, 7.5], "r²SCAN+rVV10": [2.4, 4.4, 5.8], "optB88-vdW": [6.3, 7.6, 8.5], "RPBE": [7.7, 8.8, 9.5], "range": [5.3, 4.4, 3.7], "range_without_RPBE": [3.9, 3.2, 2.7]}}}, "in_rev-vdW-DF2": {"apart": {"CH3CHCHC*": "C to 3 Pt; C to 1 Pt (×2)", "CH2CHCHC*": "C to 3 Pt; C to 1 Pt (×3)", "H*": "H to 3 Pt"}, "along_the_path": {"before": {"eV_against_the_top_on_the_structures_mesh": -0.56, "parting_C6–H8_Å": 1.11, "bonded": "C to 3 Pt"}, "top": {"eV_against_the_top_on_the_structures_mesh": 0.0, "parting_C6–H8_Å": 1.64, "bonded": "C to 3 Pt; C to 1 Pt; H to 1 Pt"}, "after": {"eV_against_the_top_on_the_structures_mesh": -0.09, "parting_C6–H8_Å": 2.39, "bonded": "C to 3 Pt; C to 1 Pt; H to 1 Pt"}}, "at_the_top": {"bonds_to_the_slab_Å": {"C1–Pt(s)": [1.98, 1.98, 2.1], "C2–Pt(s)": [2.34], "H8–Pt(s)": [1.63]}, "own_bonds_Å": {"C1–C2": 1.42, "C2–H3": 1.1, "C2–C4": 1.44, "C4–H5": 1.09, "C4–C6": 1.37, "C6–H7": 1.09, "C6–H9": 1.09}, "bader_charge_e": 0.02, "bader_charges_e": {"C1": -0.24, "C2": -0.03, "H3": 0.08, "C4": 0.02, "H5": 0.05, "C6": -0.05, "H7": 0.06, "H8": 0.07, "H9": 0.07}, "work_function_eV": {"clean": 5.95, "with_it": 5.19}, "d_band_centre_of_the_bonded_atoms_when_clean_eV": -2.18, "largest_move_of_a_slab_atom_Å": 0.23, "wavenumbers_cm-1": "362i 84 161 186 318 325 395 448 501 580 685 733 803 899 942 982 1052 1189 1245 1357 1383 1449 1623 3028 3033 3063 3130", "structure_Å": "C1 0.00 0.00 1.17; C2 -0.63 0.66 2.26; H3 -1.58 0.24 2.60; C4 -0.06 1.69 3.10; H5 -0.79 2.24 3.71; C6 1.25 2.10 3.09; H7 1.57 2.90 3.76; H8 1.23 2.94 1.69; H9 2.03 1.45 2.69; Pt(s) -0.66 -1.53 0.10; Pt(s) -1.10 1.45 0.11; Pt(s) 1.66 0.21 0.12; Pt(s) 1.30 3.07 0.06"}}, "run_times": ["a search for a fragment's poses with the learned potential PET-MAD (85 atoms): 606 s on 16 vCPUs (AMD EPYC).", "a search for a step's saddles with the learned potential PET-MAD (85 atoms): 611 s on 16 vCPUs (Intel Xeon).", "rev-vdW-DF2 search for a saddle and its ends in our DFT code, with the learned potential PET-MAD choosing the steps (85 atoms): 1,361 s on 16 vCPUs (Intel Xeon).", "rev-vdW-DF2 relaxation of a slab in our DFT code (76 atoms): 85 s on 16 vCPUs (Intel Xeon).", "rev-vdW-DF2 single point on a slab in our DFT code, with a search for lower electronic states, 3 runs (76 to 85 atoms): 26 to 491 s each on 16 vCPUs (AMD EPYC).", "r²SCAN+rVV10 single point on a slab in our DFT code, with a search for lower electronic states, 2 runs (76 to 85 atoms): 201 to 421 s each on 16 vCPUs (AMD EPYC, Intel Xeon).", "optB88-vdW single point on a slab in our DFT code, with a search for lower electronic states, 2 runs (76 to 85 atoms): 81 to 106 s each on 16 vCPUs (AMD EPYC).", "RPBE single point on a slab in our DFT code, with a search for lower electronic states, 2 runs (76 to 85 atoms): 65 to 88 s each on 16 vCPUs (AMD EPYC, Intel Xeon).", "searches for saddles and their ends with a learned potential, and not DFT (85 atoms): 22 s on one shared H100.", "rev-vdW-DF2 force constants of an adsorbate by finite differences in our DFT code, 2 runs (85 atoms): 487 to 927 s each on 16 vCPUs (AMD EPYC, Intel Xeon)."]}